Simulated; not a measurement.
{"formula": "YAg4Si2", "space_group": "Cmmm", "property": "electric field gradients and quadrupole couplings", "method": {"name": "r²SCAN", "program": "dft", "known_error": "In our tests on 74 crystals, 83 quadrupole couplings of various elements lay typically 10% from the measured ones, and within 25% four times in five, though small ones can be far off."}, "notes": ["The gradients are for atoms at rest. Vzz is the tensor's principal value of largest size. A site's number counts its element's sites in the structure's order."], "caution": "Some of these results are doubtful; see the notes after them.", "values": {"sites": {"Y": {"Vzz_1e21_V_per_m2": 1.85, "asymmetry": 0.03}, "Ag1": {"Vzz_1e21_V_per_m2": 2.0, "asymmetry": 0.9, "Vzz_axis": "along a"}, "Ag2": {"Vzz_1e21_V_per_m2": -1.01, "asymmetry": 0.71, "Vzz_axis": "along a"}, "Si": {"Vzz_1e21_V_per_m2": 0.73, "asymmetry": 0.21}}}, "structure": {"cell": {"a": 4.123, "b": 14.852, "c": 4.132}, "sites": [["Y", "2a", 0, 0, 0], ["Ag", "4i", 0, 0.3212, 0], ["Ag", "4j", 0, 0.1789, 0.5], ["Si", "4j", 0, 0.423, 0.5]], "relaxed_in": "r²SCAN", "starting_structure": "a calculated one, made by putting other elements into a structure from the Materials Project or the Crystallography Open Database and relaxing it with the learned potential PET-OMat"}, "ground_state": {"method": "r²SCAN", "program": "dft", "energy_above_hull_meV_per_atom": 25, "magnetic_order": "none"}, "notes_on_the_results": {"notes": ["At Ag2, a coarser mesh of k-points changes the gradient by 20%.", "By Löwdin's projections, Ag1's d orbitals hold 9.79 electrons, and dxy + dx²−y² − (dxz + dyz)/2 − dz² is −0.05, with z along the axis of Vzz; Ag2's d orbitals hold 9.79 electrons, and dxy + dx²−y² − (dxz + dyz)/2 − dz² is +0.03, with z along the axis of Vzz. These counts move charge from anions to cations, so they compare only between sites with like neighbours, and to about 0.03 electron. A positive imbalance makes Vzz more positive, but uneven p orbitals, which aren't counted, often outweigh it.", "At Y and Si, a coarser mesh of k-points may change the gradient by up to a quarter, or by 0.04 × 10²¹ V/m² where it is small.", "Where the asymmetry is near 1, Vzz's sign and axis say little."]}, "run_times": {"this_property": ["r²SCAN single point with electric field gradients, 2 runs (7 atoms): 11 s (3,234 k-points) and 11 s (1,728 k-points) on 16 vCPUs (AMD EPYC).", "r²SCAN single point (7 atoms, 672 k-points): 25 s on 4 vCPUs (AMD EPYC).", "Together these used 7.5 vCPU-minutes."]}}